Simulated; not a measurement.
{"series": "The B step (close-packed, with a triangular microfacet) on N-ended TiN(111)", "what_changes": "the terraces' width", "about": "These values are gathered from the members' own records, and the series may have further members that aren't given here. A pair of members is compared in the methods that have both. The methods disagree on it if two put it in opposite orders, each by more than any stated margin, and it's otherwise too close to tell if one is within that margin. Signs are counted likewise. A percentage is null where the mean size is within the margin. Agreement between methods doesn't show that they're right.", "quantities": [{"quantity": "the step's energy, in meV/Å, with its lowest ending and the chemical potentials midway", "methods_and_checks": ["Single points in VASP on PBEsol's structures, each stretched to the method's own bulk lattice, at 0 K and with no reconstruction. The slabs are about 18 Å thick, with 0.3 eV of smearing. Only 2 endings were tried, and others can lie lower. The A step alone had one with a further row of N added to its terraces or taken from them, so its edge can be unlike the other steps'. The method missed our check against 13 measured step energies: r²SCAN+rVV10 was within 20% on Cu, Ag, Pt and Pb, but far off on TiN(111) and Nb(110). Its dipoles were 28% and 76% under two measured ones."], "members": [{"member": "6.0 Å, on (331)", "note": "The energy is negative in r²SCAN+rVV10, PBEsol, RPBE and LDA, by which the unreconstructed terrace may be unstable against forming steps.", "r²SCAN+rVV10": -15.5, "PBEsol": -148.1, "RPBE": -110.6, "LDA": -161.5}, {"member": "8.6 Å, on (221)", "note": "The energy is negative in r²SCAN+rVV10, PBEsol, RPBE and LDA, by which the unreconstructed terrace may be unstable against forming steps.", "r²SCAN+rVV10": -70.0, "PBEsol": -201.7, "RPBE": -156.7, "LDA": -217.7}, {"member": "11.2 Å, on (553)", "note": "Of the first ending: The single points leave forces of up to 0.36 eV/Å in r²SCAN+rVV10 and 0.36 eV/Å in RPBE, so relaxing further in those methods would change the energy more than usual. The energy is negative in r²SCAN+rVV10, PBEsol, RPBE and LDA, by which the unreconstructed terrace may be unstable against forming steps.", "r²SCAN+rVV10": -94.7, "PBEsol": -226.8, "RPBE": -178.1, "LDA": -244.0}, {"member": "13.8 Å, on (332)", "note": "Of the first ending: The single points leave forces of up to 0.37 eV/Å in r²SCAN+rVV10 and 0.38 eV/Å in RPBE, so relaxing further in those methods would change the energy more than usual. The energy is negative in r²SCAN+rVV10, PBEsol, RPBE and LDA, by which the unreconstructed terrace may be unstable against forming steps.", "r²SCAN+rVV10": -105.5, "PBEsol": -237.6, "RPBE": -188.0, "LDA": -255.1}], "agreement": {"margin": 3.0, "all methods": {"on_each_member's_sign": {"agree": 4, "disagree": 0}, "on_each_pair's_order": {"agree": 6, "disagree": 0}}, "PBEsol against r²SCAN+rVV10": {"on_each_member's_sign": {"agree": 4, "disagree": 0}, "on_each_pair's_order": {"agree": 6, "disagree": 0}, "mean_difference": -132.0, "mean_absolute_difference_as_percent_of_the_mean_size": 185.0, "mean_absolute_difference_in_changes_between_members_as_percent_of_their_mean_size": 0.9}, "RPBE against r²SCAN+rVV10": {"on_each_member's_sign": {"agree": 4, "disagree": 0}, "on_each_pair's_order": {"agree": 6, "disagree": 0}, "mean_difference": -86.9, "mean_absolute_difference_as_percent_of_the_mean_size": 121.7, "mean_absolute_difference_in_changes_between_members_as_percent_of_their_mean_size": 13.9}, "LDA against r²SCAN+rVV10": {"on_each_member's_sign": {"agree": 4, "disagree": 0}, "on_each_pair's_order": {"agree": 6, "disagree": 0}, "mean_difference": -148.0, "mean_absolute_difference_as_percent_of_the_mean_size": 207.4, "mean_absolute_difference_in_changes_between_members_as_percent_of_their_mean_size": 4.2}}}, {"quantity": "the step's dipole, in debye for each period, with its lowest ending and the chemical potentials midway", "methods_and_checks": ["Single points in VASP on PBEsol's structures, each stretched to the method's own bulk lattice, at 0 K and with no reconstruction. The slabs are about 18 Å thick, with 0.3 eV of smearing. Only 2 endings were tried, and others can lie lower. The A step alone had one with a further row of N added to its terraces or taken from them, so its edge can be unlike the other steps'. The method missed our check against 13 measured step energies: r²SCAN+rVV10 was within 20% on Cu, Ag, Pt and Pb, but far off on TiN(111) and Nb(110). Its dipoles were 28% and 76% under two measured ones."], "members": [{"member": "6.0 Å, on (331)", "note": "The energy is negative in r²SCAN+rVV10, PBEsol, RPBE and LDA, by which the unreconstructed terrace may be unstable against forming steps.", "r²SCAN+rVV10": 1.545, "PBEsol": 1.435, "RPBE": 1.474, "LDA": 1.406}, {"member": "8.6 Å, on (221)", "note": "The energy is negative in r²SCAN+rVV10, PBEsol, RPBE and LDA, by which the unreconstructed terrace may be unstable against forming steps.", "r²SCAN+rVV10": 1.645, "PBEsol": 1.524, "RPBE": 1.559, "LDA": 1.496}, {"member": "11.2 Å, on (553)", "note": "Of the first ending: The single points leave forces of up to 0.36 eV/Å in r²SCAN+rVV10 and 0.36 eV/Å in RPBE, so relaxing further in those methods would change the energy more than usual. The energy is negative in r²SCAN+rVV10, PBEsol, RPBE and LDA, by which the unreconstructed terrace may be unstable against forming steps.", "r²SCAN+rVV10": 1.695, "PBEsol": 1.547, "RPBE": 1.583, "LDA": 1.518}, {"member": "13.8 Å, on (332)", "note": "Of the first ending: The single points leave forces of up to 0.37 eV/Å in r²SCAN+rVV10 and 0.38 eV/Å in RPBE, so relaxing further in those methods would change the energy more than usual. The energy is negative in r²SCAN+rVV10, PBEsol, RPBE and LDA, by which the unreconstructed terrace may be unstable against forming steps.", "PBEsol": 1.575, "RPBE": 1.612, "LDA": 1.546}], "agreement": {"margin": 0.02, "all methods": {"on_each_member's_sign": {"agree": 4, "disagree": 0}, "on_each_pair's_order": {"agree": 6, "disagree": 0}}, "RPBE against PBEsol": {"on_each_member's_sign": {"agree": 4, "disagree": 0}, "on_each_pair's_order": {"agree": 6, "disagree": 0}, "mean_difference": 0.0368, "mean_absolute_difference_as_percent_of_the_mean_size": 2.4, "mean_absolute_difference_in_changes_between_members_as_percent_of_their_mean_size": 2.9}, "LDA against PBEsol": {"on_each_member's_sign": {"agree": 4, "disagree": 0}, "on_each_pair's_order": {"agree": 6, "disagree": 0}, "mean_difference": -0.0287, "mean_absolute_difference_as_percent_of_the_mean_size": 1.9, "mean_absolute_difference_in_changes_between_members_as_percent_of_their_mean_size": 0.7}, "r²SCAN+rVV10 against PBEsol": {"on_each_member's_sign": {"agree": 3, "disagree": 0}, "on_each_pair's_order": {"agree": 3, "disagree": 0}, "mean_difference": 0.126, "mean_absolute_difference_as_percent_of_the_mean_size": 8.4, "mean_absolute_difference_in_changes_between_members_as_percent_of_their_mean_size": 33.9}}}]}